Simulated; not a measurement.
{"formula": "Ge4SeS3", "space_group": "P-1", "property": "point defect", "of": {"defect": "interstitial S"}, "method": {"name": "r²SCAN+rVV10 supercell at one k-point, searched from several starting structures in PBEsol, corrected for its size, and set against HSE06's band edges, with the energies of the states that are stable or nearly so from a larger supercell of 144 atoms", "program": "VASP 6.6.1, with our DFT code for the band edges and the permittivity, and pydefect 0.10.1 for the correction", "known_error": "This sort of defect wasn't checked systematically, but donors' levels deeper than 0.1 eV were 0.4 eV from measured ones on average, and anion vacancies' 0.6 eV; formation energies were 0.5 eV off for Schottky and Frenkel pairs, nearly all in halides, and a like calculation of neutral oxygen vacancies was 0.8 eV off; those tests had no larger supercell."}, "notes": ["Charges from +2 to −2 were calculated, in a supercell of 64 atoms whose images lie 11.5 Å apart. There, at one mean-value k-point, away from Γ, VASP relaxed 72 defect structures with PBEsol, and then, with r²SCAN+rVV10, the best at each charge that the defect held. A relaxation stops, often at its first step in the second functional, once it is predicted to gain under 4 meV more in the first or 8 meV in the second, and that gain is counted. One that runs out of steps may have up to 50 meV left. The size correction (after Kumagai and Oba) uses a static permittivity of 17 to 21 by axis.", "The remaining notes are on the crystal's structure and ground state.", "The gap in r²SCAN+rVV10 is typically 20 to 30% too narrow, by our tests."], "caution": "Some of these results are doubtful; see the notes after them.", "structure": {"cell": {"a": 5.772, "b": 5.772, "c": 11.264, "alpha": 101.97, "beta": 101.65, "gamma": 101.43}, "sites": [["Ge", "2i", 0.114, 0.2517, 0.117], ["Ge", "2i", 0.2436, 0.624, 0.6295], ["Ge", "2i", 0.2426, 0.8628, 0.3712], ["Ge", "2i", 0.3783, 0.2492, 0.8776], ["Se", "2i", 0.2989, 0.2984, 0.3498], ["S", "2i", 0.194, 0.2135, 0.6569], ["S", "2i", 0.2077, 0.6945, 0.1495], ["S", "2i", 0.2967, 0.8087, 0.8512]], "relaxed_in": "r²SCAN+rVV10", "starting_structure": "an ordered model of a disordered alloy, made by putting other elements into a structure from the Materials Project or the Crystallography Open Database and relaxing it with the learned potential PET-OMat"}, "values": {"host_band_gap_eV": 1.63, "stable_charges": [2, 1, 0, -2], "further_charges_may_be_stable": true, "transition_levels": [{"charges": "+2/+1", "above_valence_band_eV": 0.08, "below_conduction_band_eV": 1.55}, {"charges": "+1/0", "above_valence_band_eV": 0.21, "below_conduction_band_eV": 1.42}, {"charges": "0/-2", "above_valence_band_eV": 0.99, "below_conduction_band_eV": 0.65}], "formation_energy_with_fermi_level_at_valence_band_top_eV": {"+2": 1.53, "+1": 1.61, "0": 1.82, "-2": 3.79}, "formation_energy_with_fermi_level_in_mid_gap_eV": 1.82, "growth_for_these_energies": {"favours_the_defect": "most", "chemical_potentials_from_elements_at_0_K_eV": {"S": -0.6}, "in_equilibrium_with": ["the phases into which the crystal would decompose, in its place", "solid GeS₂ from the Materials Project", "solid GeSe from Alexandria"]}, "unpaired_electrons": {"+2": 0, "+1": 1, "0": 0, "-2": 0}, "capture_of_a_carrier": {"charge_before": 1, "captures": "electron", "zero_phonon_line_eV": 1.42, "relaxation_energy_eV": 0.25, "mean_phonon_energy_meV": null, "huang_rhys_factor": null, "classical_barrier_to_nonradiative_capture_eV": null, "emission_peak_if_radiative_eV": 1.18, "emission_width_at_300_K_eV": 0.28}}, "ground_state": {"method": "r²SCAN+rVV10", "program": "our DFT code", "energy_above_hull_meV_per_atom": 27, "magnetic_order": "none"}, "notes_on_the_results": {"notes": ["Aligned by the mean electrostatic potential, HSE06's valence-band top lies 0.18 eV below r²SCAN+rVV10's, and its conduction-band bottom 0.22 eV above r²SCAN+rVV10's, whose gap is 1.24 eV with the supercell's settings. Unless it is said below, a deep level stays put while those edges move, so its depth changes by that edge's shift.", "With r²SCAN+rVV10, VASP also relaxed the states that are stable or nearly so in a larger supercell, of 144 atoms whose images lie 15.3 Å apart, and corrected them likewise. That changed their energies by −0.09 eV at +2, −0.12 eV at +1, −0.06 eV at 0 and −0.18 eV at −2. The results include those changes, while the structures, the relaxation that follows a capture and any other state's energy are the first cell's. Counting from the valence-band top, the first cell alone gave (+2/+1) at 0.11 eV; (+1/0) at 0.15 eV; (0/−2) unsettled at 1.05 eV.", "The level (0/−2) is where those two charges cross, but the charge −1 may be stable between them, since the search for a trapped hole found only one that has at most a quarter of its orbital on any one atom, and whose depth this method can't give. Such a carrier can still be a small polaron that one atom shares with its neighbours. By r²SCAN or r²SCAN+rVV10, with the self-interaction taken out, most that we examined had over two thirds of their orbital on seven atoms. The charge of 0 may not be stable at all, since the state at a charge of −1 may lie lower.", "At a charge of −2, it has 3 Ge at 2.19 to 2.67 Å, and one Ge atom has moved 1.3 Å away from it. At a charge of 0, it has 1 S at 2.05 Å, and one S atom has moved 0.8 Å away from it. At a charge of +1, with one unpaired electron and 58% of the atoms' spin on one S, one Se and one Ge, it has 2 Ge at 2.14 to 2.60 Å, and one Ge atom has moved 0.8 Å away from it. At a charge of +2, it has 1 Se at 2.21 Å and 1 Ge at 2.26 Å, and 2 Ge atoms have moved 0.8 Å away from it.", "These energies put the crystal 27 meV per atom above its competing phases of other formulas, which is within the functional's error, so it is taken as level with them, which narrows the chemical potentials' range or fixes them. From its element at 0 K, whatever else that would form, it costs 0.60 eV less.", "At a charge of +1 the defect can capture an electron from the conduction-band bottom, which frees 1.42 eV. The atoms then rearrange, by 34.7 amu^½ Å in mass-weighted distance, and give 0.25 eV to phonons, so the emission peaks at 1.18 eV. Of that relaxation, 0.06 eV is the correction for the cell's size, mostly for the ions' polarisation beyond it. The motion and its forces are only those within the cell. An atom moves by 1.5 Å or more, so that distance is too long if a like site lies nearer. By the forces that set off that motion, the phonons' mean energy is 28 meV, and so the Huang–Rhys factor is 8.8. That makes the band 0.20 eV wide at half its height in the cold, and 0.28 eV at 300 K. The two states' parabolas cross 1.4 eV up, which is the classical barrier to capture without light. Any error in HSE06's gap passes into these energies. One pair of parabolas doesn't describe so long a move, so the phonons' energy, the Huang–Rhys factor and the barrier can't be trusted. In our tests in GaN, this method's emission peaks were 0.15 to 0.9 eV too low.", "That near the valence-band top, and at so high a charge, (+2/+1) may not lie in the gap at all, given the error of the correction for the cell's size.", "These further numbers aren't settled. A state at a charge of −1 isn't counted, since a carrier might trap itself more deeply. If it is counted, then by r²SCAN+rVV10's own states, at +2, +1, 0, −1 and −2, the metastable (−1/−2) lies 0.58 eV above the valence-band top. At a charge of −1 the search for a trapped hole found one that is bound by 0.56 eV, but only 24% of it lies on its leading atom. The distortion that traps the hole costs 0.38 eV, so that its light would peak at 0.70 eV.", "The level (+2/+1) lies inside r²SCAN's own valence band, and would leave the gap if it moved with that edge to HSE06's. The charge +1 is stable by only 0.06 eV, which is within this method's error, so it may not be stable at all. Each charge's spin was chosen in PBEsol, at a k-point that splits degenerate levels, so a higher one may be the true one. Only its likeliest places were calculated, so a lower one may have been missed. Only the nearest neighbours are listed, so longer bonds may be left out."]}, "run_times": {"this_property": ["Our DFT code, r²SCAN single point, 2 runs (16 atoms): 17 s (32 k-points) and 72 s (120 k-points) on 4 vCPUs (Intel Xeon).", "Our DFT code, r²SCAN single point with band energies (16 atoms, 32 k-points, bands at 139 k-points): 3 s on one H100 GPU.", "Our DFT code, r²SCAN single point with band energies, 3 runs (16 atoms): from 23 s (32 k-points, bands at 15 k-points) to 30 s (64 k-points, bands at 4 k-points) on 4 vCPUs (Intel Xeon), summing to 81 s.", "Our DFT code, HSE06 single point with band energies (16 atoms, 60 k-points, bands at 6 k-points): 4.5 min on 32 vCPUs (AMD EPYC).", "Our DFT code, r²SCAN DFPT Γ-point phonons, permittivity and Born charges with their ground state (16 atoms, 84 k-points, further k-points of its own for the field's response): 2.9 min on 16 vCPUs (AMD EPYC).", "pydefect, finite-size charge corrections, 64 runs: 2 to 4 s each on 4 vCPUs, summing to 2.5 min.", "Its runs, timed or not, include those on the perfect crystal, and any on an element, but not those behind its hull of competing phases."]}}